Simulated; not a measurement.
{"formula": "Y4InS2", "space_group": "Cmcm", "property": "optical response and colour of a metal", "method": {"name": "r²SCAN+rVV10", "program": "dft", "known_error": "In our tests on 21 metals, its reflectance near 633 nm missed the measured one by 4 percentage points in the median, but by 19 to 28 in copper, TiN and AuAl₂, and in an earlier test by 38 in VN."}, "notes": ["The spectrum is that of independent particles, without local fields or spin–orbit coupling. The free electrons' damping isn't calculated, but taken as 0.1 eV. The transitions between bands are smeared by 0.1 eV, and their lifetimes, which would smooth peaks and dips, are left out.", "A reflectance is a flat surface's at normal incidence, and the colour is that of its mirror reflection in daylight. They and ε are means over polarisations. The film is free-standing and has that mean ε, and the sunlight is AM1.5G. The sphere is far smaller than the wavelength, and a value for a range is a mean over photon energy.", "The lowest plasmon is taken as the first energy at which ε₁ rises through zero with an ε₂ under 2, or under 5 if that zero is sharp. The strongest peak of energy loss can lie far higher. Over 8 eV ε₁ often grazes zero, so the plasmon can be many eV wide, and another zero could have counted. Its energy hasn't been tested against measurement."], "structure": {"cell": {"a": 3.939, "b": 13.114, "c": 13.488}, "sites": [["Y", "4a", 0, 0, 0], ["Y", "4c", 0, 0.4269, 0.25], ["Y", "8f", 0, 0.2663, 0.6158], ["In", "4c", 0, 0.1076, 0.25], ["S", "8f", 0, 0.3661, 0.0582]], "relaxed_in": "r²SCAN+rVV10", "starting_structure": "a calculated one from the Alexandria database"}, "values": {"unscreened_plasma_energy_of_free_electrons_eV": 2.58, "least_unscreened_plasma_energy_over_polarisations_eV": 1.75, "polarisation_of_plasmon_and_onset": "along a", "lowest_plasmon_eV": 13.43, "interband_onset_eV": null, "reflectance_percent": {"450 nm": 39, "550 nm": 46, "633 nm": 44, "650 nm": 44}, "permittivity_at_633_nm": {"ε1": 2.3, "ε2": 13}, "interband_ε2": {"0.5 eV": 43, "0.75 eV": 36, "1 eV": 22, "1.25 eV": 15, "1.5 eV": 12, "2 eV": 13, "3 eV": 8.3, "5 eV": 6.0}, "colour_CIELAB": {"L*": 73, "a*": -3, "b*": 6, "C*": 7}, "sunlight_absorbed_by_an_opaque_piece_percent": 51, "daylight_through_a_10_nm_film_percent": 36, "width_of_hyperbolic_range_eV": 0.0, "absorption_of_a_small_sphere_in_water_um2_per_um3": {"400 to 700 nm": 22, "700 to 1350 nm": 8.4}, "mean_interband_ε2_from_800_to_2500_nm": 24}, "ground_state": {"method": "r²SCAN+rVV10", "program": "dft", "energy_above_hull_meV_per_atom": 6, "magnetic_order": "none"}, "notes_on_the_results": {"notes": ["The free electrons' plasma energy is 2.58 eV (3.2 along a, 2.6 along b and 1.7 along c). The plasmon is given for light polarised along a, where the crystal conducts best. That polarisation's ε₁ first rises through zero at 3.58 eV, but with an ε₂ of 5.4 that is too damped to count as a plasmon. The lowest zero that is sharp, or has little loss, is the plasmon at 13.43 eV.", "For light polarised along a, the ε₂ of the transitions between bands is already over 1 at 0.3 eV, the lowest energy that is looked at, so no onset is given. A clear window, in which it stays under 1 just above the plasmon, is looked for only where the plasmon lies under 5 eV.", "At 633 nm, by axis, ε is −2.2 + 12i along a, 3.4 + 10i along b and 5.7 + 15i along c. Depending on the polarisation, it reflects 50% along a, 38% along b and 45% along c, a contrast of 12 points.", "The absorption of a small sphere of it in water has no strong, clear peak between 0.5 and 5 eV, but rises to 53 μm² per μm³ by 5 eV. The sphere's plasmon needs ε₁ near −3.5 and a small ε₂.", "From 0.48 eV to 3.57 eV, ε₁ is negative for one polarisation and positive for another, and that is the widest of several such stretches. But to count as hyperbolic it has to be larger in size than ε₂ in both, and no such range is 0.05 eV wide. Within that stretch it comes nearest at 1.13 eV, where ε is −10 + 26i along a, −9.4 + 17i along b and 6.3 + 11i along c."]}, "run_times": {"this_property": ["r²SCAN+rVV10 single point with independent-particle optics (14 atoms, 192 k-points, 137 empty bands, k·p interpolation between the k-points): 21 min on 16 vCPUs (AMD EPYC)."]}}